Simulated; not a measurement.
{"formula": "Fe3Al4", "space_group": "I4/mmm", "property": "magnetocrystalline anisotropy and orbital moments", "method": {"name": "r²SCAN with spin–orbit coupling, in the projected form, by second variation, summed by tetrahedra", "program": "dft", "known_error": "On 20 ferromagnetic metals in our tests, given their measured structures and orders, it had the measured easy direction for 16 and the anisotropy constant within a factor of two for 10, but another order can reverse its sign. r²SCAN has no unique form for spins that can tilt. On 60 random magnets with small cells, in the DFT code but with smearing, older PAW data and coarser k-meshes, the spin–orbit part in its multicollinear form, which we trust less, differed from the projected form's by a median of 21%, and had the other sign for 6. In the projected form, second variation came within 10% of self-consistent runs for 56 of the 58 of those that had both."}, "notes": ["The anisotropy is for 0 K, and includes the dipolar energy. We haven't tested the orbital moments against measurements.", "An element's sites are numbered as they come in the structure.", "The remaining notes are on the crystal's structure and ground state.", "r²SCAN puts the magnetic metals Cr, Fe and Co too low in energy beside many of their compounds, so one that has been made can seem unstable, most of all where that element is among its competing phases.", "r²SCAN can give a metal moments that are too large, or that the real one lacks, and can choose the wrong order."], "caution": "The crystal's structure or ground state is in some doubt; see the notes after the results.", "structure": {"cell": {"a": 3.006, "c": 19.705}, "sites": [["Fe", "2a", 0, 0, 0], ["Fe", "4e", 0, 0, 0.2826], ["Al", "4e", 0, 0, 0.1501], ["Al", "4e", 0, 0, 0.4345]], "relaxed_in": "r²SCAN", "starting_structure": "a calculated one from the Alexandria database"}, "values": {"anisotropy_constant_MJ_per_m3": -0.35, "anisotropy_energy_meV_per_magnetic_atom": -0.098, "easy_plane_at_right_angles_to": "c", "direction_is_clear_of_the_k_point_error": true, "field_that_turns_it_out_of_the_plane_T": 1.6, "spin_magnetisation_T": 0.55, "orbital_moments_μB": {"spins along c": {"Fe1": 0.001, "Fe2": 0.046}, "spins along a": {"Fe1": 0.005, "Fe2": 0.051}}}, "ground_state": {"method": "r²SCAN", "program": "dft", "energy_above_hull_meV_per_atom": 55, "magnetic_order": "ferromagnetic", "kind_of_order_is_decided_in_this_method": false}, "notes_on_the_results": {"notes": ["Spin–orbit coupling is added to the collinear state by second variation. In r²SCAN the spin moments within atomic spheres are Fe1 −0.10, Fe2 2.42, Al1 −0.07 μB.", "The spins lie in the plane at right angles to c. Along c they cost 0.098 meV per magnetic atom more, so K = −0.352 MJ/m³, to within about 0.032 from the k-points and how they are summed.", "In meV per magnetic atom, the energy along a less that along c is made of +0.000 from spin–orbit coupling in second variation with smearing, −0.018 from removing the smearing and −0.080 from the dipolar fields between the atoms (without a sample's shape). Half the change in each element's spin–orbit energy is Fe −0.007, Al +0.003. That splits what two elements cause together equally between them, and would add up to the first part if second order were exact. Here the shares add up to −0.004, which is far from it, so they are at best a rough guide to which element causes the anisotropy.", "Orbital moments are means over a site's atoms, projected on orthogonalised (Löwdin) atomic orbitals, in second variation, and positive where parallel to the atom's spin.", "As a magnet it has no easy axis, and so no magnetic hardness.", "The dipolar part is summed over the spin density of the run without spin–orbit coupling. It leaves out each atom's field on itself, taking an atom to be all the points that lie nearest to it. With touching spheres as the atoms, it would be −0.079 meV per magnetic atom, in place of −0.080.", "In its projected form, r²SCAN sees the spin density only along the direction that is being tested, so a tilt of the spins away from that direction has no exchange field.", "By the DFT code's own check, second variation's spin–orbit part may be off even in sign, through terms of higher order in the coupling or too coarse a k-mesh.", "The finest k-mesh has 4,608 points. The directions' energies are summed on it by tetrahedra, which have no smearing but converge more slowly with the k-mesh. The density, the spin and orbital moments and the elements' shares have a Gaussian smearing of 0.1 eV. The PAW data and the cutoff, of 561 eV, are the defaults of the DFT code.", "The remaining notes are on the crystal's structure and ground state.", "The crystal lies 55 meV per atom above another structure of this formula, one built by analogy with a form of Fe₃Ga₄, in space group C2/m.", "The magnetic order is undecided, since the lowest states are too close to rank with confidence."]}, "run_times": {"this_property": ["r²SCAN single point (7 atoms, 576 k-points, spin-polarised): 24 s on 4 vCPUs (Intel Xeon).", "NumPy and SciPy, dipolar sum over the spin density: 5 s on 4 vCPUs (Intel Xeon).", "r²SCAN single point with force-theorem magnetic anisotropy, continued from the converged state (7 atoms, 576 k-points, 4,608-point k-mesh for the non-self-consistent bands, spin-polarised): 3.1 min on 4 vCPUs (Intel Xeon).", "Together these used 14 vCPU-minutes."]}}